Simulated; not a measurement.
{"property": "capture of carriers at a defect's level", "host": "silicon", "formula": "Si", "space_group": "Fd-3m", "defect": "In on a site of Si next to an interstitial Ni", "symbol": "In_Si–Ni_i", "level": "(0/-1)", "method": "Every value is calculated by DFT, and not measured, in our plane-wave PAW DFT code. Each is under its method's name: the screened hybrid HSE06; DD-r²SCAN, which is r²SCAN with a share of 1/ε∞ = 0.089 of unscreened exact exchange; the middle-range hybrid HISS; or plain r²SCAN, whose gap is too narrow. The cell has 216 sites, on r²SCAN's lattice, with a shifted 2×2×2 k-mesh and smooth cutoffs centred on 360 eV (HSE06 and HISS) and 480 eV (DD-r²SCAN and r²SCAN). Each charge's start came from a search of many sites, shapes and spins in r²SCAN and HSE06, on an earlier build. HSE06 relaxed those starts. To find two states that a downhill path joins, one charge's structure is then given the other charge and relaxed. Each method relaxed both states at those spins, and followed each along the line through the minima, with closed shells kept unpolarised. Lower electronic states were searched for at both minima's structures, and not at the other points. The points take a looser SCF tolerance than the default, which moved a test's energy by under 0.2 meV. Where the carrier leaves its orbital on the defect, the difference of the two curves is extended as a straight line. Levels have Kumagai and Oba's correction (Phys. Rev. B 89, 195205), and count from that method's own band edges. Cross-sections follow Alkauskas, Yan and Van de Walle (Phys. Rev. B 90, 075202), on each method's anharmonic curves. All take HSE06's electron–phonon coupling with the bands within 26 meV of the edge, uncorrected for the cell's charge, and a point charge's Sommerfeld factor at HSE06's harmonic mean mass. That analysis is by our own code. There is no spin–orbit coupling, dispersion term, vibrational entropy or narrowing of the gap by vibrations.", "lab_check": {"result": "This kind missed most of the marks that were set before it was compared with measurements. Only its levels passed. The figures are HSE06's, mostly for Si, Ge and GaN, and no gate oxide or silicon nitride was checked.", "levels": "Passed in HSE06 and DD-r²SCAN, and missed in the other two. 55 of 57 were found, and missed by 0.13 eV on average (10% of the gap), and by up to 0.67. DD-r²SCAN's missed by 0.13, HISS's by 0.18 and r²SCAN's by 0.28. Differences within a host missed by 0.14 eV, which is 90% of their mean size, though those over 0.2 eV had the right sign in 93% of pairs. The only three in oxides (Ga₂O₃ and ZnO) were all about 0.4 eV too shallow (34 to 71% of their depth). HSE06's gaps of GaN and AlN are 8% too narrow, and the other hybrids' 5 to 16% too wide. Oxides' gaps may be further off.", "relaxation_energies": "Missed. 20 were too large by 0.17 eV on average (53% of the measured mean), as an offset and not a factor, and the other hybrids' were larger still. In GaN about 0.07 eV of that comes from how the measured ones are defined. Changes within a host were good to 28%, and those over 0.1 eV had the right sign in 96% of pairs. Ten phonon energies were 37% too low, largely as they leave out the ions beyond the cell.", "light": "Missed. All 16 energies were too low, by 0.45 eV on average (17%; DD-r²SCAN's missed by 12% and HISS's by 11%) and by up to 1.3 in ZnO, though changes over 0.2 eV within a host all had the right sign. Ten widths in GaN were within 11% on average, but their order was unreliable.", "cross_sections": "Missed badly. 30 of 44 got a value. The 16 that release under three times their relaxation energy were off by a median factor of 10, and by up to 10⁵. The other 14 were off by a median factor of about 6,000, and by up to 10¹⁰ or more, nearly all too low, as were all 7 at attractive centres.", "barriers": "Missed. The cross-sections' own had a value for only 11, which missed by 0.02 eV on average, or as much as their size. Of the 16 classical barriers on the curves, 8 were under 0.1 eV, and the rest were 0.12 to 2.3 eV. So a high barrier or a small cross-section here doesn't show that the real capture is slow."}, "known_error": "A random sample, of 69 levels of 25 defects, was repeated in HSE06 in a cell about twice as large, at one k-point. In gaps over 2 eV the levels moved by 0.3% of the gap on average, the relaxation energies by 1.5% of their mean and the barriers by 5% of theirs. In narrower gaps those were 1.3%, 7% and 27%, the last mostly in a few cases. Cross-sections typically moved under twofold, but at worst by over 10⁵ (in Ge). By the later, fuller set of those repeats, about one in nine distances between the minima, and one in seven Huang–Rhys factors, moved by 10% or more. Searching 26 crossings in all coordinates changed their barriers by about 20% of their mean, and lowered 5 by over 0.1 eV. In a small cell, VASP's HSE06 repeated 172 sums of the two relaxation energies to 0.3% of their mean in the wider gaps, and to 0.5% in the narrower. In one more it ended in another electronic state, and was 55% higher. A barrier that rests on an extended curve is rough. Searching 61 defects again, with three times the random moves, found a lower state at 7 of their 183 stable charges (4%).", "definitions": "Q is the mass-weighted distance along the straight line from the higher charge's minimum (x = 0) to the lower's (x = 1). A charge's relaxation energy is its energy at the other's structure above its own minimum. Its phonon energy is from the cell's curvature along Q about that minimum, and its Huang–Rhys factor counts the phonons in its relaxation. A barrier on the curves is the least classical energy at which the two states meet, with the carrier at its band's edge. Tunnelling or a crossing off the line can make a real activation energy far lower, and a repulsive centre's field adds to it. Marcus's is (released − λ)²/4λ, for the mean relaxation energy λ, where the two are within twofold. A capture is inverted if it releases more than the final charge's relaxation energy. Light's energies are vertical ones, between the level and that band's edge. They're given where they lie in the gap and both charges keep the carrier on the defect, and don't show that it glows. A width is at half height, for a Gaussian. It takes one vibration along the line for all those in the cell, and so is narrower than they would give wherever soft and stiff ones both take part. A cross-section is for direct capture by many phonons alone, into one final structure, and is the coefficient over √(3kT/m), with the density-of-states mass. It leaves out capture through excited or hydrogen-like states, other vibrations, Auger capture and light, so a real one can be far larger. The carrier is taken to be in its band, though many oxides trap holes by themselves. A host's atom between the sites, with an empty site beside it, has sometimes just swung aside by about 1 Å, with its bonds whole. A small v is a vacancy.", "notes_with_values_in_HSE06_unless_they_name_another_method": ["Some of these results are doubtful; see the notes after them."], "band_gap_eV": {"HSE06": 1.14, "DD-r²SCAN": 1.15, "HISS": 1.42, "r²SCAN": 0.77}, "level_above_valence_band_eV": {"HSE06": 0.27, "DD-r²SCAN": 0.22, "HISS": 0.9}, "distance_between_the_minima_u½Å": {"HSE06": 0.99, "DD-r²SCAN": 0.64, "HISS": 6.56}, "longest_move_of_an_atom_Å": {"HSE06": 0.07, "DD-r²SCAN": 0.05, "HISS": 0.79}, "states": [{"charge": 0, "net_spin_μB": 1, "structure_in_HSE06": "One In lies on a 4-fold site of Si, with 4 Si at 2.52 to 2.53 Å and 1 Ni at 3.11 Å. One Ni lies between the sites, with 6 Si at 2.34 to 2.42 Å and 1 In at 3.11 Å. Those two atoms are 3.11 Å apart.", "relaxation_energy_eV": {"HSE06": 0.08, "DD-r²SCAN": 0.02, "HISS": 0.48}, "phonon_energy_meV": {"HSE06": 27, "DD-r²SCAN": 21, "HISS": 14}, "Huang_Rhys_factor": {"HSE06": 3.1, "DD-r²SCAN": 0.94, "HISS": 35.0}}, {"charge": -1, "net_spin_μB": 0, "structure_in_HSE06": "One In lies on a 4-fold site of Si, with 4 Si at 2.53 Å and 1 Ni at 3.09 Å. One Ni lies between the sites, with 6 Si at 2.32 to 2.37 Å and 1 In at 3.09 Å. Those two atoms are 3.09 Å apart.", "relaxation_energy_eV": {"HSE06": 0.09, "DD-r²SCAN": 0.03, "HISS": 0.47}, "phonon_energy_meV": {"HSE06": 29, "DD-r²SCAN": 23, "HISS": 11}, "Huang_Rhys_factor": {"HSE06": 3.2, "DD-r²SCAN": 1.1, "HISS": 44.0}}], "electron_capture": {"reaction": "In_Si–Ni_i(0) + e⁻ → In_Si–Ni_i(-1)", "centre": "neutral", "energy_released_eV": {"HSE06": 0.88, "DD-r²SCAN": 0.93, "HISS": 0.52}, "barrier_on_the_curves_eV": {"HSE06": 2.19, "DD-r²SCAN": "over 2.5", "HISS": 0.01}, "Marcus's_barrier_eV": {"HSE06": 1.72, "DD-r²SCAN": "over 2.5", "HISS": 0.0}, "emitted_light_eV": {"HSE06": 0.78, "DD-r²SCAN": 0.9}, "its_width_at_0_K_eV": {"HSE06": 0.12, "DD-r²SCAN": 0.06}, "absorbed_light_that_frees_the_carrier_eV": {"HSE06": 0.96, "DD-r²SCAN": 0.95, "HISS": 1.01}, "doubts_on_the_cross_section": "In HSE06 the capture releases over three times its relaxation energy, where one vibration gives far too little, and other routes usually take over.", "direct_multiphonon_cross_section_at_300_K_cm²": {"HSE06": "under 1e-24", "DD-r²SCAN": "under 1e-24"}, "in_HSE06": {"coupling_eV_per_u½Å": 0.027, "coupling_taken_at": "In_Si–Ni_i(0)", "Sommerfeld_factor_at_300_K": 1.0}}, "hole_capture": {"reaction": "In_Si–Ni_i(-1) + h⁺ → In_Si–Ni_i(0)", "centre": "attractive", "energy_released_eV": {"HSE06": 0.27, "DD-r²SCAN": 0.22, "HISS": 0.9}, "barrier_rests_on_an_extended_curve_in": "HSE06, DD-r²SCAN and HISS", "barrier_on_the_curves_eV": {"HSE06": 0.12, "DD-r²SCAN": 0.76, "HISS": 0.01}, "Marcus's_barrier_eV": {"HSE06": 0.09, "DD-r²SCAN": 0.42, "HISS": 0.09}, "emitted_light_eV": {"HSE06": 0.18, "DD-r²SCAN": 0.2, "HISS": 0.41}, "its_width_at_0_K_eV": {"HSE06": 0.11, "DD-r²SCAN": 0.04}, "absorbed_light_that_frees_the_carrier_eV": {"HSE06": 0.36, "DD-r²SCAN": 0.24, "HISS": 1.37}, "doubts_on_the_cross_section": "In HSE06 the capture releases over three times its relaxation energy, where one vibration gives far too little, and other routes usually take over.", "direct_multiphonon_cross_section_at_300_K_cm²": {"HSE06": 3e-14, "DD-r²SCAN": 2.4e-17}, "its_range_among_the_hybrids_in_decades": 3.1, "in_HSE06": {"coupling_eV_per_u½Å": 0.047, "coupling_taken_at": "In_Si–Ni_i(0)", "Sommerfeld_factor_at_300_K": 6.9, "coefficient_at_300_K_cm³_per_s": 4.6e-07, "cross_section_cm²": {"150 K": 2.3e-14, "450 K": 3.8e-14}, "its_activation_energy_near_300_K_eV": 0.02}}, "agreement_between_methods": {"the_level_lies": {"in the gap's lower half": "HSE06 and DD-r²SCAN", "in the gap's upper half": "HISS"}, "the_lower_barrier_on_the_curves_is": {"the hole's": "HSE06 and DD-r²SCAN", "neither, within 0.05 eV or both too high": "HISS"}, "the_electron's_capture_is": {"inverted": "HSE06, DD-r²SCAN and HISS"}, "the_hole's_capture_is": {"inverted": "HSE06, DD-r²SCAN and HISS"}, "range_of_λ_among_the_hybrids_as_percent_of_its_mean": 231}, "atoms_in_HSE06": {"orbital_that_takes_the_carrier": "By Löwdin's projections at x = 0.5 and one k-point, which can make like atoms differ, it has 45% on Ni1 (mostly d), 10% on Si1 (mostly p) and 8% on Si2 (mostly p), and 9% on the half of the atoms that is furthest from the defect.", "bonds_and_near_distances_that_change_most_Å_from_0_to_-1": ["Si3–Si1 2.479 → 2.408", "Si1–Si4 2.479 → 2.408", "Si6–Ni1 2.424 → 2.372", "Si5–Ni1 2.425 → 2.372", "Si2–Si5 2.460 → 2.408", "Si2–Si6 2.459 → 2.408"], "columns": "atom | place at x = 0, in Å from the defect's middle | move to x = 1, in Å | moments at x = 0 and 1, in μB", "nearest_atoms": ["Ni1 | -0.89 0.89 0.91 | -0.01 0.01 -0.03 | 0.60 0.00", "In1 | 0.89 -0.89 -0.91 | -0.01 0.01 0.01 | 0.00 0.00", "Si1 | -0.46 0.46 3.17 | 0.01 -0.01 -0.01 | 0.07 0.00", "Si2 | -1.84 1.84 -1.01 | -0.01 0.01 0.01 | 0.06 0.00", "Si3 | -1.90 -1.03 1.81 | 0.04 0.05 0.02 | 0.01 0.00", "Si4 | 1.03 1.90 1.81 | -0.05 -0.04 0.02 | 0.01 0.00", "Si5 | -0.42 3.22 0.45 | -0.03 -0.04 -0.02 | 0.01 0.00", "Si6 | -3.22 0.42 0.45 | 0.04 0.03 -0.02 | 0.01 0.00", "Si7 | -0.54 0.54 -2.42 | -0.01 0.01 0.01 | 0.00 0.00", "Si8 | 2.35 -2.35 -2.37 | -0.01 0.01 0.00 | 0.00 0.00", "Si9 | 2.40 0.55 0.51 | -0.01 0.00 0.02 | 0.00 0.00", "Si10 | -0.55 -2.40 0.51 | 0.00 0.01 0.02 | 0.00 0.00"]}, "curves_in_HSE06": {"columns": "x | Q in u½Å | the cell's energy in eV above its own minimum, of In_Si–Ni_i(0) | of In_Si–Ni_i(-1). Brackets mark a point that the curve leaves out, as one charge's electrons are changing their state there or before it, and a dash one that wasn't obtained.", "points": ["-5.84 | -5.75 | 2.586 | 3.504", "-4.20 | -4.14 | 1.386 | 2.141", "-2.69 | -2.65 | 0.588 | 1.140", "-1.27 | -1.26 | 0.136 | 0.460", "0.00 | 0.00 | 0.000 | 0.094", "0.25 | 0.25 | 0.005 | 0.054", "0.50 | 0.49 | 0.021 | 0.024", "0.75 | 0.74 | 0.048 | 0.006", "1.00 | 0.99 | 0.085 | 0.000", "2.20 | 2.17 | (0.262) | 0.151", "3.37 | 3.32 | – | 0.624", "4.46 | 4.40 | – | 1.427", "5.55 | 5.47 | – | 2.632"]}, "host_crystal": {"primitive_cell_Å": ["0.0000 2.7221 -2.7221", "-2.7221 -2.7221 0.0000", "0.0000 2.7221 2.7221"], "supercell_matrix": [[-3, -6, -3], [-3, 0, 3], [-3, 0, -3]], "nearest_image_Å": 16.3, "means_over_directions_in_HSE06": {"optical_permittivity": 11.22, "static_permittivity": 11.2}, "masses_of_one_band_and_valley_in_HSE06": {"electron": {"density_of_states": 0.32, "harmonic_mean": 0.26}, "hole": {"density_of_states": 0.57, "harmonic_mean": 0.22}}}, "notes_on_the_results": {"notes_with_values_in_HSE06_unless_they_name_another_method": ["This In_Si–Ni_i(0) lies 0.41 eV above the lowest that was found at that charge, and so is metastable. The level between the two charges' lowest states is at 0.68 eV from the valence band's edge.", "In DD-r²SCAN the carrier's orbital reaches across much of the cell, so its values may depend on the cell's size.", "In HISS an atom ended over 0.25 Å from its start, so the values are for another structure than HSE06's.", "In HISS the carrier changes its orbital on the defect between the minima. The curves keep to one orbital, so barriers beyond that change are less sure.", "In HISS an atom moves by over 0.6 Å, so one straight vibration describes the change only roughly.", "In r²SCAN a carrier spread over the cell on relaxing, so there are no values."]}, "run_times": ["HSE06 relaxation and search for lower electronic states in our DFT code, 4 runs (217 atoms): 37 to 145 s each on one H100.", "HSE06 in our DFT code: both charges' relaxations, the points of both curves, and the searches for lower electronic states (217 atoms): 556 s on one H100.", "HSE06 relaxation of the perfect supercell, and band edges in the primitive cell, in our DFT code (216 atoms): 15 s on one H200.", "HSE06 electron–phonon couplings with the band edges in our DFT code (217 atoms): 423 s on one H100.", "DD-r²SCAN in our DFT code: both charges' relaxations, the points of both curves, and the searches for lower electronic states (217 atoms): 748 s on one H100.", "DD-r²SCAN relaxation of the perfect supercell, and band edges in the primitive cell, in our DFT code (216 atoms): 21 s on one H100.", "HISS in our DFT code: both charges' relaxations, the points of both curves, and the searches for lower electronic states (217 atoms): 825 s on one H100.", "HISS relaxation of the perfect supercell, and band edges in the primitive cell, in our DFT code (216 atoms): 27 s on one H200.", "r²SCAN in our DFT code: both charges' relaxations, the points of both curves, and the searches for lower electronic states (217 atoms): 3,317 s on 32 vCPUs (AMD EPYC 9755).", "r²SCAN relaxation of the perfect supercell, and band edges in the primitive cell, in our DFT code (216 atoms): 62 s on 32 vCPUs (AMD EPYC)."]}